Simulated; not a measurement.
{"series": "A molecule parts over two of the surface's atoms (the etchant: HF; the surface: amorphous InGaZnO₄ with 6.9 OH per nm²; the atoms to which its halves are drawn: Zn and OH)", "what_changes": "the proton's relay", "about": "These values are gathered from the members' own records, and the series may have further members that aren't given here. A pair of members is compared in the methods that have both. The methods disagree on it if two put it in opposite orders, each by more than any stated margin, and it's otherwise too close to tell if one is within that margin. Signs are counted likewise. A percentage is null where the mean size is within the margin. Agreement between methods doesn't show that they're right.", "quantities": [{"quantity": "the adsorption energy, in eV", "methods_and_checks": ["Plane-wave PAW DFT on slabs in the DFT code, with no zero-point terms. A learned potential proposed the structures, r²SCAN+rVV10 converged them, and any other method is a single point on those. This sort of step hasn't been checked against measurements. Where 17 saddles from the same search were set against experiments, mostly for small molecules on silicon and metals, r²SCAN+rVV10's energy from the gas was off by 0.38 eV on average (70% of their mean size), and too low in 16. RPBE has no dispersion term, so can put a state that dispersion binds, as it does a large adsorbed molecule, far too high. The methods' agreement is therefore also counted without it."], "members": [{"member": "HF", "note": "Its own record lists a doubt. Its path starts with one bond already parted, for which no saddle was located. Its path starts after some of the surface's atoms have changed their bonds, whose barrier wasn't calculated. On its path the second molecule reacts by itself, and relays no proton, and the first only takes its place afterwards.", "r²SCAN+rVV10": -1.52, "HSE06-D3(BJ)": -1.42, "ωB97M-V": -1.34}, {"member": "H₂O", "note": "Its own record lists a doubt.", "r²SCAN+rVV10": -1.83, "HSE06-D3(BJ)": -1.75, "rev-vdW-DF2": -1.75, "RPBE": -1.2, "ωB97M-V": -1.6}, {"member": "NH₃", "note": "Its own record lists a doubt. Its path starts with one bond already parted, for which no saddle was located. Its path starts after some of the surface's atoms have changed their bonds, whose barrier wasn't calculated.", "r²SCAN+rVV10": -1.61, "HSE06-D3(BJ)": -1.43, "RPBE": -0.44, "ωB97M-V": -1.39}, {"member": "none", "note": "Its own record lists a doubt.", "r²SCAN+rVV10": -0.97, "HSE06-D3(BJ)": -0.94, "rev-vdW-DF2": -0.93, "RPBE": -0.66, "ωB97M-V": -0.83}]}, {"quantity": "the reaction energy, in eV", "methods_and_checks": ["Plane-wave PAW DFT on slabs in the DFT code, with no zero-point terms. A learned potential proposed the structures, r²SCAN+rVV10 converged them, and any other method is a single point on those. This sort of step hasn't been checked against measurements. Where 17 saddles from the same search were set against experiments, mostly for small molecules on silicon and metals, r²SCAN+rVV10's energy from the gas was off by 0.38 eV on average (70% of their mean size), and too low in 16. RPBE has no dispersion term, so can put a state that dispersion binds, as it does a large adsorbed molecule, far too high. The methods' agreement is therefore also counted without it. A relay comes back unchanged, so it can't change this energy. Any differences here only show which forms of the surface and the product each case's search found."], "members": [{"member": "HF", "note": "Its own record lists a doubt. Its path starts after some of the surface's atoms have changed their bonds, whose barrier wasn't calculated. On its path the second molecule reacts by itself, and relays no proton, and the first only takes its place afterwards. It's to the lowest product found, which is at another bond or site than the path. The path's own is +0.23 eV in r²SCAN+rVV10.", "r²SCAN+rVV10": -0.33, "HSE06-D3(BJ)": -0.27, "rev-vdW-DF2": -0.27, "RPBE": -0.33, "ωB97M-V": -0.31}, {"member": "H₂O", "note": "Its own record lists a doubt. It's to the lowest product found, which is at another bond or site than the path. The path's own is +0.83 eV in r²SCAN+rVV10.", "r²SCAN+rVV10": -0.33, "HSE06-D3(BJ)": -0.27, "rev-vdW-DF2": -0.27, "RPBE": -0.33, "ωB97M-V": -0.31}, {"member": "NH₃", "note": "Its own record lists a doubt. Its path starts after some of the surface's atoms have changed their bonds, whose barrier wasn't calculated. It's to the lowest product found, which is at another bond or site than the path. The path's own is +0.23 eV in r²SCAN+rVV10.", "r²SCAN+rVV10": -0.33, "HSE06-D3(BJ)": -0.28, "rev-vdW-DF2": -0.27, "RPBE": -0.33, "ωB97M-V": -0.31}, {"member": "none", "note": "Its own record lists a doubt. It's to the lowest product found, which is at another bond or site than the path. The path's own is +0.23 eV in r²SCAN+rVV10.", "r²SCAN+rVV10": -0.33, "HSE06-D3(BJ)": -0.28, "rev-vdW-DF2": -0.28, "RPBE": -0.34, "ωB97M-V": -0.31}], "agreement": {"margin": 0.03, "all methods but RPBE": {"on_each_member's_sign": {"agree": 4, "disagree": 0}, "on_each_pair's_order": {"agree": 0, "disagree": 0, "too_close_to_tell": 6}}, "all methods": {"on_each_member's_sign": {"agree": 4, "disagree": 0}, "on_each_pair's_order": {"agree": 0, "disagree": 0, "too_close_to_tell": 6}}, "HSE06-D3(BJ) against r²SCAN+rVV10": {"on_each_member's_sign": {"agree": 4, "disagree": 0}, "on_each_pair's_order": {"agree": 0, "disagree": 0, "too_close_to_tell": 6}, "mean_difference": 0.055, "mean_absolute_difference_as_percent_of_the_mean_size": 16.7, "mean_absolute_difference_in_changes_between_members_as_percent_of_their_mean_size": null}, "rev-vdW-DF2 against r²SCAN+rVV10": {"on_each_member's_sign": {"agree": 4, "disagree": 0}, "on_each_pair's_order": {"agree": 0, "disagree": 0, "too_close_to_tell": 6}, "mean_difference": 0.0575, "mean_absolute_difference_as_percent_of_the_mean_size": 17.4, "mean_absolute_difference_in_changes_between_members_as_percent_of_their_mean_size": null}, "ωB97M-V against r²SCAN+rVV10": {"on_each_member's_sign": {"agree": 4, "disagree": 0}, "on_each_pair's_order": {"agree": 0, "disagree": 0, "too_close_to_tell": 6}, "mean_difference": 0.02, "mean_absolute_difference_as_percent_of_the_mean_size": 6.1, "mean_absolute_difference_in_changes_between_members_as_percent_of_their_mean_size": null}, "RPBE against r²SCAN+rVV10": {"on_each_member's_sign": {"agree": 4, "disagree": 0}, "on_each_pair's_order": {"agree": 0, "disagree": 0, "too_close_to_tell": 6}, "mean_difference": -0.0025, "mean_absolute_difference_as_percent_of_the_mean_size": 0.8, "mean_absolute_difference_in_changes_between_members_as_percent_of_their_mean_size": null}}}]}